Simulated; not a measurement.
{"formula": "K3YbAt6", "space_group": "C2", "property": "orbital make-up of the electronic states", "method": {"name": "r²SCAN+rVV10, with Löwdin's projections of the states", "program": "our DFT code", "known_error": "In our tests on 61 crystals, our DFT code and VASP agreed within 0.05 eV on a centre and 1 point on a share nine times in ten, but another choice of orbitals often changes a share by 10 to 60% of itself, and typically moves a centre by 0.1 eV, or by 0.3 for an early metal's d and 0.7 for a metal's p."}, "notes": ["Our DFT code projects the states on free atoms' orbitals, made orthogonal by Löwdin's method, and our own script averages over energy, so counts and shares are approximate.", "A shell's centre is the mean energy of the middle 80% of its filled states, over all its element's atoms, and its marks are the means around their 10% and 90% points. Its count includes its share of the bonds, so a formally empty shell has one too.", "Energies are from the Fermi level, and states are counted down to −12 eV, or −17 for K 3p, Yb 5d and At 6p. A shell may have gaps between its marks, so its centre is a mean and needn't be a level. Weight in a distant band can pull a mark far out, and the centre too.", "Densities of states are of both spins, and are converged to about 5%, except beside narrow peaks and in dips. Those at the Fermi level are averaged over about 0.1 eV, so beside a steep edge they take in its tail.", "The empty d shell of K isn't projected on, though those of Ca, Sr and Ba are. So the other atoms' figures take in part of that weight, and can read up to about a fifth higher than they would beside one of those three.", "The rest of the states lies in shells that aren't named, such as most elements' outer s, or in no orbital, as between the atoms. Most metals' empty p shells aren't projected on, so their neighbours' counts and shares take in part of that weight.", "The d shell of Yb is wide enough to take in part of the neighbours' states, so its weight in the filled states and at the Fermi level can be too high.", "These states are calculated without spin–orbit coupling, which would split At 6p and Yb 4f.", "The remaining notes are on the crystal's structure and ground state.", "Nearly all the compounds of At from which the hull is built are copies of like elements' compounds, so a missing competing phase is likelier than usual.", "r²SCAN binds trivalent Yb too weakly, by about 0.6 eV for each Yb atom beyond its usual error, and divalent YbCl₂ by 0.4, in our tests against measurement. It also puts Yb's filled 4f levels too high, which narrows the gap of a compound of divalent Yb or closes it. Spin–orbit coupling, left out unless a result names it, is strong in At. In our r²SCAN tests it raised four astatides' formation energies by 0.2 eV per At atom, lowered KAtF₄'s by as much, and narrowed the astatides' gaps by up to 0.9 eV.", "r²SCAN+rVV10 can give a metal moments that are too large, or that the real one lacks, and can choose the wrong order."], "caution": "The crystal's structure or ground state is in some doubt; see the notes after the results.", "values": {"filled_shells": {"K 3p": {"electrons_per_atom": 6.0, "centre_eV": -12.95, "lower_mark_eV": -13.3, "upper_mark_eV": -12.8}, "Yb 5d": {"electrons_per_atom": 1.8, "centre_eV": -3.22, "lower_mark_eV": -13.6, "upper_mark_eV": -1.0}, "Yb 4f": {"electrons_per_atom": 13.3, "centre_eV": -1.36, "lower_mark_eV": -1.9, "upper_mark_eV": -0.7}, "At 6p": {"electrons_per_atom": 5.5, "centre_eV": -1.04, "lower_mark_eV": -2.0, "upper_mark_eV": -0.3}}, "states_at_the_fermi_level_per_eV_per_atom": 0.39, "mean_states_per_eV_per_atom_in_ranges_from_the_fermi_level": {"−1.5 to 0 eV": 2.14, "−0.3 to 0 eV": 1.22, "0 to 0.3 eV": 0.33, "0 to 1.5 eV": 0.067}, "shares_at_the_fermi_level_percent": {"Yb 4f": 52, "At 6p": 47, "the rest": 1}, "states_at_the_fermi_level_per_eV_per_atom_of_its_element": {"Yb 5d": 0.01, "Yb 4f": 2.03, "At 6p": 0.3}}, "structure": {"cell": {"a": 8.656, "b": 14.968, "c": 8.013, "beta": 112.89}, "sites": [["K", "2a", 0, 0, 0], ["K", "2a", 0, 0.3371, 0], ["K", "2b", 0, 0.8497, 0.5], ["Yb", "2a", 0, 0.6684, 0], ["At", "4c", 0.2111, 0.6648, 0.7586], ["At", "4c", 0.2436, 0.8144, 0.2466], ["At", "4c", 0.236, 0.5228, 0.2537]], "relaxed_in": "r²SCAN+rVV10", "starting_structure": "a guess, made by putting other elements into a structure that a learned potential had relaxed, and scaling its cell"}, "ground_state": {"method": "r²SCAN+rVV10", "program": "our DFT code", "energy_above_hull_meV_per_atom": 51, "magnetic_order": "ferromagnetic", "kind_of_order_is_decided_in_this_method": false}, "notes_on_the_results": {"notes": ["Within 1.5 eV of the Fermi level the density of states, per eV and atom and averaged over about 0.1 eV, is highest (4.96) at the lower end of that range. Within 1.5 eV of the Fermi level it is lowest (0.000) at the upper end of that range.", "The remaining notes are on the crystal's structure and ground state.", "One compound that might be among its lowest competing phases, Yb₆At₁₃ (structure by analogy, space group P-1, with 38 atoms in its primitive cell), went uncalculated, so the energy above the hull may be too low.", "The magnetic order is undecided, since the lowest states are too close to rank with confidence.", "Spin–orbit coupling takes the ground state's density of states at the Fermi level from 0.39 to 0.67 per eV per atom. So large a change may come from a sharp peak, and is then unreliable."]}, "run_times": {"this_property": ["Our DFT code, r²SCAN+rVV10 single point with density of states (10 atoms, 5×5×5 k-mesh, 900-point k-mesh for the density of states, spin-polarised): 11 min on 16 vCPUs (Intel Xeon)."]}}